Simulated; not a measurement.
{"formula": "NbTe2", "space_group": "P6_3/mmc", "property": "relaxed structure and formation energy", "method": {"name": "r²SCAN+rVV10", "program": "dft", "known_error": "On layered crystals in our tests, it missed measured formation enthalpies by 0.08 eV per atom and volumes by 1.9% on average. Its competing phases and elements may have used any of our builds. Put on one zero, their energies agreed within 0.13 meV per atom in nine of ten, but about one magnetic run in fifty ended in another state."}, "notes": ["A learned potential took the relaxation's first steps, and DFT finished it. No distortion of lower symmetry was looked for, except any that an order of spins or orbitals brings, so the crystal may be unstable against one.", "The values with spin–orbit coupling rest on a further run, with no atom moved and the spins started along c. All the others leave it out.", "The hull is built from a list of measured and predicted phases of these elements, in the same method. Most of those were relaxed by a learned potential and then loosely by DFT, which in a few left the potential's cell as it was.", "In our tests the cohesive energies of 22 transition metals missed by 0.4 eV per atom on average, and a compound carries its elements' errors in proportion.", "The states at the Fermi level are averaged over about 0.1 eV.", "The formation energy is relative to bcc Nb and trigonal Te.", "r²SCAN+rVV10 can give a metal moments that are too large, or that the real one lacks, and can choose the wrong order."], "caution": "Some of these results are doubtful; see the notes after them.", "structure": {"cell": {"a": 3.702, "c": 14.075}, "sites": [["Nb", "2c", "1/3", "2/3", 0.25], ["Te", "4f", "1/3", "2/3", 0.6204]], "relaxed_in": "r²SCAN+rVV10", "before_relaxation": {"source": "a guess, made by putting other elements into another crystal's structure, and relaxing or resizing it with learned potentials", "space_group": "P6_3/mmc", "cell": {"a": 3.717, "c": 14.515}, "sites": [["Nb", "2c", "1/3", "2/3", 0.25], ["Te", "4f", "1/3", "2/3", 0.6239]]}}, "values": {"formation_energy_eV_per_atom": -0.543, "energy_above_hull_meV_per_atom": 0, "cohesive_energy_eV_per_atom": 4.47, "band_gap_eV": 0.0, "states_at_fermi_level_per_eV_per_atom": 0.31, "unenhanced_sommerfeld_coefficient_mJ_per_K2_per_mol_of_atoms": 0.74, "density_g_per_cm3": 6.92, "volume_Å3_per_atom": 27.85, "magnetic_order": "ferromagnetic", "kind_of_order_is_decided_in_this_method": false, "net_moment_μB_per_formula_unit": 0.89, "formation_energy_with_spin_orbit_eV_per_atom": -0.539, "band_gap_with_spin_orbit_eV": 0.0, "states_at_fermi_level_with_spin_orbit_per_eV_per_atom": 0.36, "dimensions_of_bonding": 2, "is_polar": false, "nearest_neighbours_Å": {"Nb–Te": 2.81}, "neighbours": {"Nb": "6 Te at 2.81 Å [NbTe₆ trigonal prism]", "Te": "3 Nb at 2.81 Å"}, "shortest_distances_of_other_pairs_Å": {"Nb–Nb": 3.7}, "lowest_mixture_of_other_formulas": [{"formula": "Nb5Te8", "space_group": "P312", "share_of_atoms": 0.619, "formation_energy_eV_per_atom": -0.535, "structure_is_by_analogy": true}, {"formula": "NbTe3", "space_group": "Cmcm", "share_of_atoms": 0.381, "formation_energy_eV_per_atom": -0.429, "structure_is_from": "Alexandria"}], "energy_above_that_mixture_meV_per_atom": -49}, "measured": ["Measured on NbTe2 (C2/m): Sommerfeld coefficient 1 mJ/(K²·mol of atoms).", "Measured on NbTe2 (C2/m): band gap 0 eV (a metal, no gap).", "Measured on NbTe2 (C2/m): density 7.6 g/cm³.", "Measured on NbTe2 (hexagonal): density 7.6 g/cm³ (298 K).", "Measured on NbTe2 (C2/m): density 7.62 g/cm³.", "Measured on NbTe2 (C2/m): volume 26.20 Å³/atom (diffraction)."], "notes_on_the_results": {"notes": ["Another state ties with parallel spins, which are shown by convention.", "Through its 6 Te, Nb shares edges with 6 Nb.", "The strongest bonds, judged by their lengths, form layers, and the shortest contact between those is Te–Te at 4.01 Å.", "Another structure of this formula, a measured one (COD 2310357) in space group C2/m, lies 4 meV per atom below the crystal, which counts as a tie, and its volume is about 4% smaller.", "The relaxed crystal is itself among the listed phases, one built by analogy.", "The magnetic order is undecided, since the lowest states are too close to rank with confidence."]}, "run_times": {"relaxation_and_ground_state": ["The learned potential PET-MAD, first guess at the structure, which DFT may not use (6 atoms): 10 s on 4 vCPUs (AMD EPYC).", "r²SCAN+rVV10 single point, 8 runs (6 atoms): from 5 s (363 k-points, light settings) to 11 s (363 k-points, spin-polarised, light settings) on 4 vCPUs (Intel Xeon), summing to 69 s.", "r²SCAN+rVV10 single point, 6 runs (spin-polarised, light settings): from 8 s (12 atoms, 162 k-points) to 25 s (24 atoms, 108 k-points) on 16 vCPUs (AMD EPYC), summing to 90 s.", "r²SCAN+rVV10 relaxation, 3 runs (spin-polarised): from 12 s (6 atoms, 300 k-points, 7 steps) to 25 s (12 atoms, 338 k-points, 5 steps) on 16 vCPUs (AMD EPYC), summing to 52 s.", "r²SCAN+rVV10 single point with band energies (6 atoms, 676 k-points, bands at 124 k-points, spin-polarised): 13 s on 16 vCPUs (AMD EPYC).", "r²SCAN+rVV10 single point with density of states (6 atoms, 128 k-points, 1,024-point k-mesh for the density of states, spin-polarised): 8 s on 16 vCPUs (AMD EPYC).", "r²SCAN+rVV10+SOC single point with density of states (6 atoms, 128 k-points, 1,024-point k-mesh for the density of states): 20 s on 16 vCPUs (Intel Xeon).", "Together these used 54 vCPU-minutes."]}}